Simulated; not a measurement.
{"formula": "CaCrO3", "space_group": "C2/c", "property": "refractive index and optical absorption", "method": {"name": "r²SCAN+U by independent particles, moved to HSE06's gap, without excitons, local fields, phonons or spin–orbit coupling", "program": "dft", "known_error": "We have no test on magnets, and in our tests on 54 other crystals with direct gaps over 1.2 eV, it missed the refractive index measured below the gap by 3% on average."}, "notes": ["HSE06 can hold up moments and open a false gap in a compound that is really a metal, as many with one d electron or a mixed valence are.", "The onsets share the error of HSE06's gap. In our tests on 44 magnetic insulators of 3d metals, HSE06 missed the measured gap, mostly an edge of absorption, by 0.7 eV on average, and was usually too wide.", "The remaining notes are on the crystal's structure and ground state.", "r²SCAN+U can choose the wrong magnetic order, or give one to a crystal that really has none.", "With a U, an order of the d orbitals can distort a crystal far more than it really does."], "caution": "Some of these results are doubtful; see the notes after them.", "values": {"refractive_index_at_long_wavelengths": 2.6, "electronic_permittivity": 6.75, "refractive_index_at_589_nm": 3.13, "refractive_index_at_589_nm_by_polarisation": {"at 3° from c": 2.66, "along b": 2.85, "nearly perpendicular to the bc plane": 3.77}, "birefringence_at_long_wavelengths": 0.475, "birefringence_at_589_nm": 1.11, "abbe_number": null, "onset_of_direct_absorption_at_1_per_μm_eV": 2.09, "onset_above_band_gap_eV": 0.25, "onset_of_direct_absorption_at_10_per_μm_eV": 2.45, "direct_absorption_at_589_nm_per_μm": 1.1, "efficiency_of_an_ideal_solar_cell_0.5_μm_thick_by_direct_absorption_percent": 19.6}, "structure": {"cell": {"a": 9.036, "b": 5.354, "c": 5.335, "beta": 125.67}, "sites": [["Ca", "4e", 0, 0.2414, 0.25], ["Cr", "4c", 0.25, 0.25, 0], ["O", "4e", 0, 0.6779, 0.25], ["O", "8f", 0.2105, 0.0032, 0.6979]], "relaxed_in": "r²SCAN+U (U = 1 eV on Cr)", "starting_structure": "a calculated one from the Open Quantum Materials Database"}, "ground_state": {"method": "r²SCAN+U", "program": "dft", "energy_above_hull_meV_per_atom": 56, "magnetic_order": "antiferromagnetic"}, "notes_on_the_results": {"notes": ["Every transition is moved up by 1.49 eV, which makes the least direct gap 1.84 eV, as in HSE06. That is also its band gap.", "The transition across r²SCAN+U's least direct gap is forbidden or nearly so: its Kane energy 2|p|²/m is under 0.01 eV. The first transition at that point whose mean Kane energy is 1 eV or more lies 2.96 eV higher.", "Some polarisation reaches 1 per μm at 1.94 eV, and at 2.28 eV all of them do, a spread of 0.34 eV. The first polarisation lies along b and the last at 14° from c, 90° apart.", "Up to 9 eV, the mean ε₂, smoothed by 0.1 eV, has 5 peaks, of which the lowest in energy and the most prominent are 12 at 2.6 eV, 5.7 at 4.0 eV, 7.0 at 5.3 eV and 6.0 at 6.3 eV.", "Light of 589 nm lies above the direct gap, so the index there is the real part of a complex one, which we haven't tested and which can change fast with the wavelength. The mean index rises by 1.3533 from 656 to 486 nm, for an Abbe number of 1.6, which doesn't count, since the crystal absorbs at or near those wavelengths.", "Sunlight (AM1.5G) offers 18.4 mA/cm² above the band gap of 1.84 eV, of which a film 500 nm thick on a mirror, with no reflection at its front, absorbs 13.9. With only the radiative loss of a perfect absorber with that gap, a film's efficiency would be 19.6%. That is as uncertain as the absorption near the edge.", "The shift exceeds the gap that it corrects, so the strength of the absorption near the edge is uncertain. Where that absorption is strong, the index is uncertain too, even at long wavelengths. In a magnet one shift for all transitions is crude, and those within an ion's own shell, which colour many such crystals, are missing.", "The remaining notes are on the crystal's structure and ground state.", "The crystal's relaxation began in space group R-3c with 10 atoms in the primitive cell, and didn't keep that symmetry.", "Another structure of this formula, one from the Materials Project in space group Pnma, lies 11 meV per atom below the crystal.", "In our tests on oxides of tetravalent or pentavalent Cr, so narrow a gap in r²SCAN with a U was typically a quarter of HSE06's. So it may be several times too narrow, though the only one that we could set against measurement was too wide."]}, "run_times": {"this_property": ["HSE06 single point with band energies (20 atoms, 36 k-points, bands at 7 k-points, spin-polarised): 39 s on 16 vCPUs (AMD EPYC).", "r²SCAN+U single point with independent-particle optics (20 atoms, 192 k-points, 175 bands, k·p interpolation between the k-points, spin-polarised): 84 s on 16 vCPUs (AMD EPYC).", "r²SCAN+U single point with independent-particle optics (20 atoms, 192 k-points, 1 k-point for the optics, 63 empty bands, spin-polarised): 35 s on 16 vCPUs (AMD EPYC).", "Together these used 42 vCPU-minutes."]}}